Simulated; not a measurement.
{"formula": "Cr2O3", "space_group": "R-3c", "property": "the elastic constants, and the bulk, shear and Young's moduli", "method": {"name": "small strains, starting from the crystal as relaxed in vdW-DF2", "program": "VASP 6.6.1", "run_in": "vdW-DF2", "as_run": ["VASP strained the relaxed crystal, in vdW-DF2."], "in_general": "The cell is strained slightly along each independent direction, its atoms are relaxed, and the elastic constants are read from the stresses, in the ground state's own method and magnetic order. The moduli are Hill's means for a dense polycrystal at 0 K. They say how a perfect crystal gives at first, and nothing of when it yields or breaks. Our DFT code, VASP or ABINIT gives the forces and stresses, and our own scripts fit the constants to them. Outside our DFT code they also relax the atoms, and they correct VASP's stress for its cutoff."}, "notes": ["VASP strained the relaxed crystal, in vdW-DF2."], "structure": {"cell": {"a": 5.051, "c": 13.976}, "sites": [["Cr", "12c", 0, 0, 0.1528], ["O", "18e", 0.309, 0, 0.25]], "relaxed_in": "vdW-DF2", "starting_structure": "a measured one from the Crystallography Open Database"}, "values": {"bulk_modulus_in_GPa": 193, "shear_modulus_in_GPa": 100, "Young's_modulus_in_GPa": 257}, "notes_on_the_results": {"notes": ["Elastic constants in GPa (atoms relaxed under strains of about 1%, x along a and y in the plane of a and b): C₁₁ = 307, C₁₂ = 119, C₁₃ = 147, C₃₃ = 300, C₄₄ = 129, C₁₄ = −19.5.", "A polycrystal, by Hill's mean: bulk modulus 193 GPa, shear modulus 100 GPa, Young's modulus 257 GPa, Poisson's ratio 0.28."]}, "run_times": {"this_calculation": ["The learned potential PET-OMat, finite-difference Hessian to precondition DFT's relaxation, 5 runs (10 atoms): 8 to 9 s each on 4 vCPUs (AMD EPYC), summing to 44 s.", "VASP, vdW-DF2 relaxation in a fixed cell for the elastic constants, 5 runs (10 atoms, 6×6×6 k-mesh, spin-polarised): from 3.4 min (2 steps) to 13 min (4 steps) on 16 vCPUs, summing to 40 min.", "Together these used 11 vCPU-hours."]}}